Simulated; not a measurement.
{"formula": "Ni6SbAs", "space_group": "P4/mmm", "property": "magnetic ground state among collinear orders", "method": {"name": "r²SCAN", "program": "dft", "known_error": "On metals of V to Ni other than oxides and halides in our tests, it told rightly whether a magnet has a net moment or is an antiferromagnet in 82 of 96, made strong magnets' net moments 14% too large on average, and gave moments to 13 of 22 that have no magnetic order. Its competing phases and elements may have used any of our builds. Put on one zero, their energies agreed within 0.13 meV per atom in nine of ten, but about one magnetic run in fifty ended in another state."}, "notes": ["The moments are spins alone, and a site's is that within a sphere whose radius is about 0.4 of its atom's shortest bond.", "A label such as Ni1 counts that element's sites, in the structure's order.", "The values with spin–orbit coupling rest on a further run, with no atom moved and the spins started along c. All the others leave it out.", "The polarisation is averaged over about 0.1 eV.", "Moments that are too large can reverse the polarisation's sign, as they do in iron.", "In our tests r²SCAN made most magnetic metals' net moments too large, a few by over half. A weak moment can be several times too large, and even a large one may not be real."], "caution": "Some of these results are doubtful; see the notes after them.", "values": {"magnetic_order": "ferromagnetic", "kind_of_order_is_decided_in_this_method": false, "net_moment_μB_per_formula_unit": 1.04, "magnetisation_T": 0.13, "site_moments_μB": {"Ni1": 0.14, "Ni2": 0.18, "Ni3": 0.18, "As": 0.03}, "spin_polarisation_at_fermi_level_percent": 16, "with_spin_orbit": {"net_spin_moment_μB_per_formula_unit": 0.11}, "without_it_on_the_same_k_points": {"net_spin_moment_μB_per_formula_unit": 0.15}, "list_of_orders": [{"order": "parallel spins (0.3 μB on Ni)", "energy_meV_per_magnetic_atom": 0}, {"order": "no moments", "energy_meV_per_magnetic_atom": 1.5}]}, "structure": {"cell": {"a": 3.639, "c": 7.213}, "sites": [["Ni", "1a", 0, 0, 0], ["Ni", "1b", 0, 0, 0.5], ["Ni", "4i", 0, 0.5, 0.2618], ["Sb", "1c", 0.5, 0.5, 0], ["As", "1d", 0.5, 0.5, 0.5]], "relaxed_in": "r²SCAN", "starting_structure": "a calculated one from the Alexandria database"}, "ground_state": {"method": "r²SCAN", "program": "dft", "energy_above_hull_meV_per_atom": 68}, "notes_on_the_results": {"notes": ["By their coarse meshes of k-points, the list's energies can be several meV off.", "The magnetic order is undecided, since the lowest states are too close to rank with confidence. One of them has no moments, and the values are for another. DFT often gives a metal weak moments that the real one lacks, so this one's may not be real.", "This is the lowest state found from 21 collinear starts. The list's distances and energies, per Ni, are from rougher runs with fewer k-points, on the structure relaxed from parallel spins. With the full k-points, and relaxed only where that promised a gain, the best other state lies 1.2 meV per Ni higher.", "Its states at the Fermi level have no value with spin–orbit coupling, since the ground state and the further runs with it and without it don't all have the same net moment, which may or may not be the coupling's doing."]}}